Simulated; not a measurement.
{"formula": "Ga2Al5", "space_group": "C2/c", "property": "relaxed structure and formation energy", "method": {"name": "r²SCAN", "program": "dft", "known_error": "On alloys and other crystals with few anions or none in our tests, it missed measured formation enthalpies by 0.05 eV per atom and volumes by 1.5% on average. Its competing phases and elements may have used any of our builds. Put on one zero, their energies agreed within 0.13 meV per atom in nine of ten, but about one magnetic run in fifty ended in another state."}, "notes": ["The hull is built from a list of measured and predicted phases of these elements, in the same method. Most of those were relaxed by a learned potential and then loosely by DFT, which in a few left the potential's cell as it was.", "The states at the Fermi level are averaged over about 0.1 eV.", "A label such as Al1 counts that element's sites, in the structure's order.", "The formation energy is relative to α-Ga and fcc Al.", "Our list of phases has no other structure of this formula, so none was compared."], "values": {"formation_energy_eV_per_atom": 0.089, "energy_above_hull_meV_per_atom": 89, "cohesive_energy_eV_per_atom": 3.29, "band_gap_eV": 0.0, "states_at_fermi_level_per_eV_per_atom": 0.38, "unenhanced_sommerfeld_coefficient_mJ_per_K2_per_mol_of_atoms": 0.9, "density_g_per_cm3": 3.93, "volume_Å3_per_atom": 16.56, "magnetic_order": "none", "dimensions_of_bonding": 3, "is_polar": false, "nearest_neighbours_Å": {"Al–Al": 2.77, "Ga–Al": 2.77}, "neighbours": {"Ga": "8 Al at 2.77 to 2.89 Å and 2 Ga at 2.80 and 2.87 Å", "Al1": "6 Ga (2 at 2.78 and 4 at 2.83 Å) and 4 Al (2 at 2.82 and 2 at 2.83 Å)", "Al2": "7 Al at 2.77 to 2.83 Å and 3 Ga (1 at 2.77, 1 at 2.79 and 1 at 2.89 Å)", "Al3": "2 Ga at 2.77 and 2.78 Å and 8 Al at 2.77 to 2.85 Å"}, "lowest_mixture_of_other_formulas": [{"formula": "Al", "share_of_atoms": 0.714}, {"formula": "Ga", "share_of_atoms": 0.286}], "energy_above_that_mixture_meV_per_atom": 89}, "structure": {"cell": {"a": 14.971, "b": 4.914, "c": 6.303, "beta": 90.18}, "sites": [["Ga", "8f", 0.0726, 0.1289, 0.1103], ["Al", "4e", 0, 0.6287, 0.25], ["Al", "8f", 0.1449, 0.3817, 0.4642], ["Al", "8f", 0.2129, 0.1183, 0.8221]], "relaxed_in": "r²SCAN", "before_relaxation": {"source": "a calculated one from the Alexandria database", "space_group": "C2/c", "cell": {"a": 14.037, "b": 4.937, "c": 6.96, "beta": 93.27}, "sites": [["Ga", "8f", 0.0735, 0.1482, 0.1074], ["Al", "4e", 0, 0.6461, 0.25], ["Al", "8f", 0.1465, 0.3518, 0.4629], ["Al", "8f", 0.2135, 0.1529, 0.8215]]}}, "notes_on_the_results": {"notes": ["DFT reaches this structure both by itself and after a learned potential has taken the relaxation's first steps. No distortion of lower symmetry was looked for, except any that an order of spins or orbitals brings, so the crystal may be unstable against one.", "No moments survive from a start with parallel spins."]}, "run_times": {"relaxation_and_ground_state": ["The learned potential PET-MAD, first guess at the structure, which DFT may not use (14 atoms): 14 s on 4 vCPUs (AMD EPYC).", "r²SCAN single point, 4 runs (14 atoms): from 10 s (144 k-points, light settings) to 16 s (50 k-points, spin-polarised) on 4 vCPUs (AMD EPYC), summing to 52 s.", "r²SCAN single point, 4 runs (14 atoms): from 8 s (144 k-points, spin-polarised, light settings) to 11 s (384 k-points) on 16 vCPUs (AMD EPYC), summing to 35 s.", "r²SCAN relaxation, 5 runs (14 atoms): from 7 s (72 k-points, 7 steps) to 26 s (384 k-points, 11 steps) on 16 vCPUs (AMD EPYC), summing to 88 s.", "r²SCAN single point with band energies (14 atoms, 192 k-points, bands at 276 k-points): 12 s on 16 vCPUs (AMD EPYC).", "Together these used 40 vCPU-minutes."]}}